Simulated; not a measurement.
{"material": "amorphous Al₅₈B₂₅La₁₇ oxynitride with 38% N", "family": "silicate glasses and oxynitrides", "design": {"base": "Al", "second": "B", "second_percent": 25, "third": "La", "third_percent": 17, "fourth": null, "fourth_percent": 0, "nitrogen": 38}, "nominal_atomic_percent": {"Al": 25.66, "B": 11.06, "La": 7.52, "N": 21.19, "O": 34.57}, "method": "One cell of this glass, which learned potentials quenched from the melt and DFT then relaxed. One cell's values scatter about the glass's. Springs kept the hot anions from pairing. So fast a quench leaves more disorder than a real glass has, and the composition may really crystallise or unmix. VASP then calculated the cells in r²SCAN+rVV10 at one k-point, without spin. A cell counts as relaxed if no force is over 0.15 eV/Å. A learned potential proposes how the ions follow a strain or a field, and directions in which it slides are pinned. That can leave one cell's modulus a fifth too high. The moduli are Voigt's averages, an upper bound. Neighbours are counted within 1.32 times the cation's usual distance to its three nearest anions, and their means are over the cations. The mean bond length averages each kind of bond's median. The formation energy is from the elements' crystals and molecules, whose runs had their own cutoff and k-meshes, with no correction. The electrons' responses are plain r²SCAN's. The spectrum is of independent electrons on a finer mesh, with the empty bands raised by HSE06's shift. Tauc's line is fitted where α is 30,000 to 200,000 per cm, and no gap is given where it ends well below the cells' lowest transitions. The index is at 633 nm, from ε∞ in a finite field, with that spectrum's dispersion.", "check_against_measurements": {"summary": "Against measurements on dense films and bulk glasses of oxides and oxynitrides, this method's mean error, and its root-mean-square error in a change, were: density 1% low and 5% (45 cases); Young's modulus 18% low and 21% (29 cases); index 1% high and 3% (34 cases); dielectric constant κ 3% low and 37% (76 cases); Tauc gap 13% low and 23% (31 cases, and 1 with no value). Over amorphous materials of all sorts, they were 1% high and 2% for 50 bond lengths, and 1% high and 13% for 53 coordination numbers. No formation energy or thermal conductivity was compared.", "properties": {"density": {"bar": "met", "least_change_taken_as_resolved": "12%"}, "Young's modulus": {"bar": "missed, with an error in a change of 21% (23% among films), against a bar of 11% and 64% for predicting no change", "least_change_taken_as_resolved": "26%"}, "refractive index": {"bar": "missed, with an error in a change of 4.1% among films, against a bar of 3.5% and 19% for predicting no change", "least_change_taken_as_resolved": "7%"}, "dielectric constant κ": {"bar": "missed, with an error in a change of 37% (45% among films), against a bar of 15% and 90% for predicting no change", "least_change_taken_as_resolved": "57%"}, "Tauc gap": {"bar": "missed, with an error in a change of 23%, against a bar of 9% and 39% for predicting no change", "least_change_taken_as_resolved": "26%"}, "mean bond length": {"bar": "missed, with an error in a change of 2.7% among films, against a bar of 2% and 22% for predicting no change", "least_change_taken_as_resolved": "4%"}, "mean coordination number": {"bar": "missed, with an error in a change of 13% (15% among films), against a bar of 10% and 69% for predicting no change", "least_change_taken_as_resolved": "17%"}}}, "caution": "Some of these results are doubtful; see the notes after them.", "atoms_in_the_cell": {"Al": 26, "B": 11, "La": 8, "N": 21, "O": 36}, "density_g_per_cm3": 3.787, "youngs_modulus_gpa": 123.526, "mean_coordination": 4.4, "mean_bond_length_angstrom": 1.966, "formation_energy_ev_per_atom": -2.441, "static_dielectric_constant": 11.899, "refractive_index": 1.899, "tauc_gap_ev": 4.293, "bulk_modulus_gpa": 100.283, "shear_modulus_gpa": 47.704, "electronic_dielectric_constant": 3.511, "hse06_gap_between_levels_at_gamma_ev": 3.907, "failures": [], "structure_from_the_learned_potential": {"cubic_cell_side_angstrom": 10.722, "positions_angstrom": {"Al": [[5.216, 6.554, 5.698], [5.098, 9.625, 7.386], [0.158, 7.85, 1.161], [2.933, 9.615, 1.663], [2.795, 0.99, 7.034], [7.436, 10.579, 3.807], [9.931, 6.266, 3.531], [6.958, 1.738, 7.974], [5.389, 1.464, 5.565], [4.376, 4.32, 0.596], [0.53, 3.628, 3.616], [2.427, 8.616, 7.718], [10.019, 10.474, 3.436], [8.521, 4.338, 8.462], [5.92, 2.633, 2.657], [9.501, 10.45, 0.837], [4.918, 10.307, 3.821], [0.457, 2.296, 8.627], [8.805, 7.82, 9.737], [2.218, 0.376, 9.797], [0.784, 4.262, 6.939], [8.088, 2.389, 10.697], [9.411, 5.35, 0.265], [3.634, 3.797, 5.539], [8.448, 3.796, 2.18], [1.259, 1.531, 1.318]], "B": [[4.004, 1.57, 0.901], [2.964, 6.24, 6.497], [7.037, 5.303, 4.007], [4.738, 1.16, 9.286], [0.457, 7.015, 6.443], [0.489, 8.47, 5.234], [3.757, 8.926, 9.935], [6.244, 4.116, 6.632], [3.048, 3.174, 2.734], [3.057, 3.037, 8.931], [6.53, 9.031, 5.636]], "La": [[8.356, 7.01, 6.512], [2.676, 6.446, 3.044], [8.788, 2.87, 5.627], [7.408, 7.726, 2.484], [9.799, 10.267, 6.851], [6.291, 10.1, 10.718], [6.021, 6.263, 9.239], [2.003, 5.728, 9.583]], "N": [[5.713, 0.451, 8.456], [3.383, 1.578, 8.803], [5.977, 1.231, 3.77], [5.061, 4.79, 6.204], [2.428, 9.272, 9.493], [4.184, 2.788, 1.803], [9.977, 3.439, 7.846], [0.924, 8.39, 6.65], [10.698, 7.115, 5.053], [3.623, 1.982, 5.78], [1.827, 3.544, 8.419], [1.709, 2.77, 2.536], [7.715, 8.924, 4.839], [8.586, 5.947, 9.468], [5.03, 1.383, 10.669], [3.034, 6.855, 7.765], [7.352, 4.936, 7.152], [6.038, 7.982, 6.598], [5.636, 10.23, 5.624], [6.438, 2.667, 6.491], [2.832, 0.65, 0.916]], "O": [[7.255, 2.619, 1.503], [9.829, 7.74, 2.559], [1.719, 8.324, 1.701], [3.134, 5.499, 1.005], [4.145, 8.896, 0.548], [8.989, 0.652, 4.546], [8.46, 1.092, 7.39], [0.166, 6.328, 0.285], [7.332, 7.998, 0.005], [0.081, 0.341, 1.923], [1.049, 0.869, 7.634], [9.583, 3.168, 3.299], [7.446, 2.991, 9.205], [5.837, 5.221, 0.425], [8.582, 10.107, 2.352], [8.712, 5.538, 1.9], [0.747, 1.426, 10.241], [4.844, 8.694, 9.07], [0.34, 9.618, 4.541], [8.476, 0.69, 10.571], [9.933, 8.903, 0.065], [2.373, 4.991, 6.174], [6.044, 6.254, 4.06], [8.337, 5.73, 4.349], [6.901, 4.053, 3.454], [0.633, 5.333, 3.136], [8.798, 8.619, 8.196], [6.103, 9.606, 2.678], [3.505, 6.868, 5.317], [9.336, 3.567, 0.451], [0.423, 3.519, 5.363], [3.872, 3.924, 9.645], [3.344, 9.981, 7.04], [0.265, 6.004, 7.315], [3.418, 9.676, 3.311], [3.42, 4.086, 3.734]]}}, "structure_relaxed_by_dft": {"cubic_cell_side_angstrom": 10.71, "positions_angstrom": {"Al": [[5.22, 6.544, 5.692], [5.096, 9.609, 7.369], [0.156, 7.858, 1.154], [2.926, 9.613, 1.666], [2.794, 0.979, 7.031], [7.431, 10.565, 3.806], [9.932, 6.264, 3.529], [6.959, 1.726, 7.959], [5.383, 1.464, 5.554], [4.373, 4.318, 0.59], [0.527, 3.619, 3.607], [2.423, 8.614, 7.722], [10.014, 10.445, 3.423], [8.503, 4.344, 8.438], [5.917, 2.643, 2.659], [9.493, 10.456, 0.826], [4.913, 10.299, 3.815], [0.427, 2.282, 8.619], [8.794, 7.814, 9.731], [2.199, 0.38, 9.786], [0.771, 4.251, 6.937], [8.064, 2.402, 10.672], [9.372, 5.356, 0.258], [3.611, 3.793, 5.539], [8.442, 3.79, 2.172], [1.248, 1.532, 1.326]], "B": [[3.999, 1.571, 0.903], [2.972, 6.219, 6.525], [7.069, 5.287, 4.023], [4.74, 1.148, 9.28], [0.473, 7.001, 6.42], [0.517, 8.467, 5.224], [3.746, 8.921, 9.928], [6.228, 4.115, 6.622], [3.05, 3.179, 2.735], [3.038, 3.014, 8.923], [6.531, 9.021, 5.624]], "La": [[8.367, 7.02, 6.516], [2.656, 6.454, 3.061], [8.777, 2.85, 5.6], [7.418, 7.729, 2.491], [9.785, 10.246, 6.827], [6.302, 10.07, 10.695], [5.971, 6.243, 9.171], [1.977, 5.694, 9.592]], "N": [[5.712, 0.446, 8.442], [3.377, 1.562, 8.801], [5.975, 1.232, 3.759], [5.034, 4.786, 6.218], [2.421, 9.275, 9.49], [4.185, 2.797, 1.803], [9.956, 3.437, 7.829], [0.931, 8.379, 6.648], [0.003, 7.112, 5.028], [3.62, 1.979, 5.779], [1.809, 3.519, 8.412], [1.719, 2.765, 2.539], [7.725, 8.912, 4.842], [8.559, 5.952, 9.436], [5.019, 1.362, 10.663], [3.028, 6.847, 7.792], [7.336, 4.948, 7.123], [6.02, 7.98, 6.593], [5.64, 10.227, 5.613], [6.441, 2.666, 6.478], [2.823, 0.658, 0.917]], "O": [[7.236, 2.639, 1.489], [9.828, 7.744, 2.561], [1.717, 8.322, 1.693], [3.134, 5.501, 1.013], [4.148, 8.905, 0.554], [8.985, 0.639, 4.535], [8.461, 1.084, 7.38], [0.135, 6.343, 0.264], [7.341, 7.996, 0.039], [0.087, 0.331, 1.921], [1.045, 0.853, 7.639], [9.578, 3.132, 3.275], [7.429, 2.995, 9.173], [5.835, 5.205, 0.37], [8.569, 10.103, 2.339], [8.691, 5.538, 1.9], [0.728, 1.423, 10.238], [4.836, 8.683, 9.059], [0.357, 9.62, 4.535], [8.455, 0.706, 10.561], [9.923, 8.909, 0.059], [2.364, 4.978, 6.199], [6.088, 6.255, 4.09], [8.375, 5.687, 4.368], [6.907, 4.04, 3.468], [0.625, 5.316, 3.108], [8.77, 8.63, 8.199], [6.101, 9.595, 2.677], [3.502, 6.853, 5.334], [9.321, 3.577, 0.439], [0.423, 3.512, 5.355], [3.845, 3.906, 9.645], [3.344, 9.964, 7.029], [0.237, 5.989, 7.288], [3.425, 9.634, 3.312], [3.415, 4.101, 3.739]]}}, "notes_on_the_results": {"known_limit": "Over the 6 cells of amorphous Al₅₈B₂₅La₁₇ oxynitride with 38% N, 5 of the 67 B atoms have only two neighbours. The learned potential's fast quench often leaves such atoms, so boron's coordination here, and the properties that depend on it, needn't be a real glass's."}, "run_times": ["melt and quench on the learned potential PET-MAD-S 1.6 (with VASP's single points, to correct its pressure), 6 runs (97 to 104 atoms): 5,759 to 8,906 s each on 4 vCPUs (AMD EPYC).", "r²SCAN+rVV10 relaxation in VASP, 6 runs (97 to 104 atoms): 356 to 860 s each on 16 vCPUs (AMD EPYC, Intel Xeon).", "r²SCAN response to a field in VASP, 4 runs (97 to 104 atoms): 1,178 to 1,976 s each on 16 vCPUs (AMD EPYC).", "r²SCAN+rVV10 force constants in VASP, 4 runs (97 to 104 atoms): 470 to 819 s each on 16 vCPUs (AMD EPYC, Intel Xeon).", "r²SCAN+rVV10 elastic constants in VASP, 6 runs (97 to 104 atoms): 793 to 1,270 s each on 16 vCPUs (AMD EPYC, Intel Xeon).", "HSE06 levels in VASP, 4 runs (97 to 104 atoms): 128 to 216 s each on 16 vCPUs (AMD EPYC, Intel Xeon).", "r²SCAN optical spectrum in VASP, 4 runs (97 to 104 atoms): 554 to 1,091 s each on 16 vCPUs (AMD EPYC, Intel Xeon)."]}